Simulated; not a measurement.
{"formula": "Bi2Ga4O9", "space_group": "Pbam", "property": "Seebeck coefficient against doping and temperature", "of": {"carriers": "electrons"}, "method": {"name": "Boltzmann equation at a constant relaxation time, on r²SCAN's bands with spin–orbit coupling", "program": "The DFT code and BoltzTraP2 26.3.1", "known_error": "In our only tests with gaps over 1 eV in r²SCAN, on three oxides and TiCoSb, whose gaps reach 2.2 eV, it fell short of all 14 measured coefficients, typically by a third. Our checks add no k-points between the lines that a note describes, so a value can occasionally be off by several times what they show, above all where many bands cross near an edge, as in a supercell."}, "notes": ["Each mass is that of one parabolic band with as many electrons and the same conductivity or Seebeck coefficient.", "The values without an axis are for grains of all orientations side by side.", "While one sign of carrier conducts, the coefficient depends on how the relaxation time changes with energy, and not on its length. The second set of values has scattering in proportion to the density of states, which in doped crystals missed measurements by more, nearly always falling short, and sometimes had the wrong sign.", "The highest power factor is sought among the dopings of 10¹⁷ to 10²¹ per cm³ that give the coefficient the carriers' own sign, and leave the Fermi level within 0.5 eV of the gap.", "Doping only moves the Fermi level in the static crystal's bands, which is crude at 10²¹ per cm³. Phonon drag and polarons are left out, and whether the crystal can be so doped or so heated isn't calculated.", "The remaining notes are on the crystal's structure and ground state.", "With spin–orbit coupling a gap in r²SCAN is usually too narrow, so it needn't be nearer the real one than the gap without."], "caution": "The crystal's structure or ground state is in some doubt; see the notes after the results.", "values": {"net_doping_per_cm3": [1e+18, 1e+19, 1e+20, 1e+21], "seebeck_coefficient_microvolt_per_K": {"300 K": [-464, -270, -105, -32], "600 K": [-564, -367, -185, -63], "900 K": [-628, -430, -241, -91]}, "seebeck_coefficient_with_scattering_by_density_of_states_microvolt_per_K": {"300 K": [-415, -222, -63, -3], "600 K": [-498, -301, -117, -11], "900 K": [-551, -353, -163, -25]}, "seebeck_coefficient_by_axis_microvolt_per_K": {"a": {"300 K": [-465, -271, -107, -44], "600 K": [-570, -373, -192, -79], "900 K": [-640, -442, -254, -106]}, "b": {"300 K": [-465, -271, -110, -35], "600 K": [-576, -380, -200, -68], "900 K": [-642, -445, -255, -91]}, "c": {"300 K": [-461, -267, -101, 3], "600 K": [-550, -353, -166, -17], "900 K": [-600, -402, -209, -46]}}, "conductivity_over_relaxation_time_1e18_per_ohm_m_s": {"300 K": [0.037, 0.37, 3.5, 23], "600 K": [0.034, 0.34, 3.2, 21], "900 K": [0.029, 0.29, 2.8, 20]}, "conductivity_over_relaxation_time_by_axis_1e18_per_ohm_m_s": {"a": {"300 K": [0.053, 0.53, 5.1, 38], "600 K": [0.049, 0.49, 4.7, 37], "900 K": [0.044, 0.44, 4.3, 34]}, "b": {"300 K": [0.018, 0.18, 1.7, 15], "600 K": [0.017, 0.17, 1.6, 14], "900 K": [0.016, 0.15, 1.5, 12]}, "c": {"300 K": [0.041, 0.41, 3.8, 15], "600 K": [0.035, 0.35, 3.2, 14], "900 K": [0.028, 0.27, 2.5, 12]}}, "fermi_level_above_the_conduction_band_bottom_eV": {"300 K": [-0.07, -0.01, 0.09, 0.31], "600 K": [-0.21, -0.09, 0.06, 0.3], "900 K": [-0.37, -0.19, 0.0, 0.28]}, "conductivity_mass_in_electron_masses": {"300 K": [0.75, 0.76, 0.8, 1.2], "600 K": [0.83, 0.84, 0.88, 1.3], "900 K": [0.97, 0.97, 1.0, 1.4]}, "seebeck_mass_in_electron_masses": {"300 K": [0.79, 0.8, 0.82, 1.1], "600 K": [0.86, 0.87, 0.91, 1.1], "900 K": [0.94, 0.95, 0.97, 1.1]}, "highest_power_factor_over_relaxation_time_1e10_W_per_m_K2_s": {"300 K": 4.0, "600 K": 12, "900 K": 20}, "doping_at_that_power_factor_per_cm3": {"300 K": 7e+19, "600 K": 3e+20, "900 K": 4e+20}, "seebeck_coefficient_at_that_power_factor_microvolt_per_K": {"300 K": -130, "600 K": -124, "900 K": -151}, "gap_of_these_bands_eV": 3.27}, "structure": {"cell": {"a": 7.965, "b": 8.311, "c": 5.906}, "sites": [["Bi", "4g", 0.1748, 0.3297, 0], ["Ga", "4e", 0, 0, 0.2582], ["Ga", "4h", 0.1492, 0.6632, 0.5], ["O", "2d", 0, 0.5, 0.5], ["O", "4g", 0.1473, 0.0685, 0], ["O", "4h", 0.1321, 0.0927, 0.5], ["O", "8i", 0.1301, 0.7929, 0.2433]], "relaxed_in": "r²SCAN", "starting_structure": "a calculated one from the Materials Project"}, "ground_state": {"method": "r²SCAN", "program": "dft", "energy_above_hull_meV_per_atom": 0, "magnetic_order": "none"}, "notes_on_the_results": {"notes": ["The bands have a gap of 3.27 eV, against a gap of 3.43 eV without spin–orbit coupling.", "Within 0.3 eV of their bottom, the conduction bands have minima at the zone-boundary point k = (0, 0, 0.5) (one valley) and at Γ (one valley, 0.18 eV higher). Here k is in the reciprocal axes of the conventional cell. Valleys with a barrier of under 15 meV between them count as one. Where two bands cross, the interpolation can make the crossing look like a valley.", "The sums count the calculated bands' states within 1.2 eV of the band edges, with BoltzTraP2's limit on the Fermi function's argument (fd._FD_XMAX) set to 60. For the second set, our script finds the mean squared velocity at each energy in bins of 0.005 meV, on up to eight randomly shifted k-meshes.", "BoltzTraP2 interpolated the bands from 401 k-points that symmetry leaves distinct, and misses further points near the edges by about 1 meV. The crystal's lattice planes lie up to 8.3 Å apart, so each k-point near a band edge was put on a line of 12 across the zone, at right angles to those planes. As a check, the sums were repeated with lines of half as many, and with a Fourier series that is smoother from one line to the next, each time with other random shifts. That changes the given tables of Seebeck coefficients and conductivities by 3% or less, with a coefficient's size taken as at least 86 μV/K and at most 500.", "The remaining notes are on the crystal's structure and ground state.", "The crystal's relaxation began in space group Pnma with 60 atoms in the primitive cell, and ended within 0.03 Å of the higher symmetry of space group Pbam.", "The ground state's band edges weren't searched for again with spin–orbit coupling, so its gap with that may be too wide.", "Without spin–orbit coupling, a wide gap in r²SCAN of an oxide of Bi is typically within about 10% of the measured edge of absorption."]}, "run_times": {"this_property": ["r²SCAN+SOC single point with band energies, 3 runs (30 atoms, 24 k-points): from 37 s (bands at 30 k-points) to 1.9 min (bands at 127 k-points) on 16 vCPUs, summing to 3.1 min.", "r²SCAN+SOC single point with band energies, 2 runs (30 atoms, 24 k-points): 1.8 min (bands at 129 k-points) and 4.6 min (bands at 128 k-points) on 16 vCPUs (Intel Xeon).", "BoltzTraP2, band interpolation and Boltzmann transport, 3 runs (30 atoms, 23 bands): from 35 s to 40 s (both of those: 401 irreducible k-points) on 4 vCPUs (Intel Xeon), summing to 1.9 min.", "BoltzTraP2, band interpolation and search for valleys (30 atoms, 23 bands, 150 irreducible k-points): 3 s on 4 vCPUs (AMD EPYC).", "Together these used 2.7 vCPU-hours."]}}